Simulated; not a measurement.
{"formula": "Ti2Ge3Si", "space_group": "Pmma", "property": "electron–phonon coupling and superconductivity", "method": {"name": "Harmonic phonons and their coupling to the electrons by linear response in r²SCAN, without spin–orbit coupling, and then the isotropic Eliashberg equations, with an assumed μ* of 0.13, the conventional value (arXiv:cond-mat/9604124), which we take at the phonons' root mean square energy", "program": "dft", "known_error": "In our tests on 39 superconductors it gave 0.3 to 5.5 times the measured transition temperature, and typically 1.3 times, on 20 its λ was typically 1.5 times the value inferred from experiment, and a few metals that hardly superconduct, or don't, got transitions of up to 12 K."}, "notes": ["The mesh of phonons stands for a supercell 13 Å wide. The electrons' smearing of 0.4 eV, with which the phonons were calculated, can hide a weak charge-density wave.", "A transition temperature of zero means that none was found down to 0.1 K."], "values": {"electron_phonon_coupling_lambda": 0.19, "lambda_by_the_element_that_moves": {"Ti": 0.07, "Ge": 0.09, "Si": 0.04}, "three_lowest_branches_share_of_lambda_percent": 10, "most_strongly_coupled_share_of_the_zone_that_gives_half_of_lambda_percent": 36, "superconducting_temperature_K": 0.0, "superconducting_temperature_at_other_mu_star_K": {"0.10": 0, "0.16": 0}, "superconducting_temperature_anisotropic_K": 0.0, "sommerfeld_coefficient_with_phonon_enhancement_mJ_per_K2_per_mol_of_formula_units": 4.2, "states_of_both_spins_at_fermi_level_per_eV_per_atom": 0.25, "plasma_energy_eV": 3.0, "root_mean_square_fermi_speed_1e6_m_per_s": 0.46, "coupling_weighted_logarithmic_mean_phonon_energy_meV": 25, "coupling_weighted_root_mean_square_phonon_energy_meV": 29, "lambda_times_mean_square_phonon_energy_meV2": 160, "phonon_energy_below_which_half_of_lambda_lies_meV": 30, "highest_phonon_energy_meV": 42}, "structure": {"cell": {"a": 3.639, "b": 3.61, "c": 14.252}, "sites": [["Ti", "2e", 0.25, 0, 0.1079], ["Ti", "2f", 0.25, 0.5, 0.6076], ["Ge", "2e", 0.25, 0, 0.4379], ["Ge", "2e", 0.25, 0, 0.7497], ["Ge", "2f", 0.25, 0.5, 0.9379], ["Si", "2f", 0.25, 0.5, 0.2499]], "relaxed_in": "r²SCAN", "starting_structure": "an ordered model of a disordered alloy, made by putting other elements into a structure from the Materials Project or the Crystallography Open Database and relaxing it with the learned potential PET-OMat"}, "ground_state": {"method": "r²SCAN", "program": "dft", "energy_above_hull_meV_per_atom": 54, "magnetic_order": "none"}, "notes_on_the_results": {"notes": ["With an eighth of the points on the mesh for the Fermi surface, λ comes out 1% higher. The full mesh's density of states is within 3% of the converged one. The phonons' own mesh wasn't refined. The phonons were calculated directly at only some of the wavevectors that would double the primitive cell, so an instability there could be missed. They are only interpolated at q = (0, 0, 0.5), q = (0, 0.5, 0.5), q = (0.5, 0, 0), q = (0.5, 0, 0.5), q = (0.5, 0.5, 0) and q = (0.5, 0.5, 0.5) in the reciprocal axes of the cell that is given."]}, "run_times": {"this_property": ["r²SCAN single point (12 atoms, 50 k-points): 7 s on 4 vCPUs (AMD EPYC).", "r²SCAN single point (12 atoms, 504 k-points): 10 s on 16 vCPUs (AMD EPYC).", "r²SCAN relaxation (12 atoms, 200 k-points, 3 steps): 9 s on 16 vCPUs (AMD EPYC).", "r²SCAN DFPT electron–phonon coupling with its ground state, Boltzmann resistivity and Eliashberg equations (12 atoms, 324 k-points, 12-point q-mesh, 6,144-point fine k- and q-mesh): 4.1 h on 60 vCPUs (Intel Xeon).", "Together these used 243 vCPU-hours."]}}